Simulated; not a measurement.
{"formula": "EuSe2", "space_group": "I4/mcm", "property": "relaxed structure and ground state", "method": {"name": "rVV10", "program": "VASP 6.6.1", "in_general": "The crystal is relaxed with density functional theory in VASP, a plane-wave PAW code, using rVV10, a nonlocal van der Waals functional, with spin. DFT starts from a learned potential's guess (PET-MAD or PET-OMat) where that lies near the starting structure, and from the starting structure too where the guess goes far. A few collinear magnetic orders are tried wherever a moment survives, and the relaxation keeps the starting symmetry unless such an order lowers it. All this is at 0 K, for perfectly ordered crystals, without zero-point energy, spin–orbit coupling or a Hubbard U. VASP gives the energies, forces and stresses, and our own optimiser moves the atoms and the cell, with the stress corrected for the finite cutoff.", "caveats": ["The ground state's runs didn't search the filling of the open d or f shell, so a state of lower energy, perhaps with a gap, may have been missed."]}, "caution": "Some of these results are doubtful; see the notes after them.", "structure": {"cell": {"a": 6.427, "c": 7.666}, "sites": [["Eu", "4a", 0, 0, 0.25], ["Se", "8h", 0.1426, 0.6426, 0]], "relaxed_in": "rVV10", "starting_structure": "a calculated one from the Alexandria database", "before_relaxation": {"space_group": "I4/mcm", "cell": {"a": 6.371, "c": 7.768}, "sites": [["Eu", "4a", 0, 0, 0.25], ["Se", "8h", 0.1379, 0.6379, 0]]}}, "values": {"volume_Å3_per_atom": 26.39, "density_g_per_cm3": 6.5, "formation_energy_eV_per_atom": -1.385, "band_gap_eV": 0.0, "magnetic_order": "antiferromagnetic", "net_spin_moment_μB_per_formula_unit": 0.0, "largest_atomic_spin_moment_μB": 6.65}, "notes_on_the_results": {"notes": ["Relaxed EuSe₂: space group I4/mcm, 6 atoms in the primitive cell, 26.39 Å³ per atom, 6.50 g/cm³", "Neighbours: Eu has 8 Se at 3.13 Å and 2 Eu at 3.83 Å [EuSe₈ square antiprism]. Se has 1 Se at 2.59 Å and 4 Eu at 3.13 Å.", "Formation energy: −1.385 eV per atom, from bcc Eu (space group Im-3m, antiferromagnetic in rVV10) and trigonal Se (space group P3_121).", "Magnetism: antiferromagnetic, with no net moment. Spins are parallel out to 3.83 Å, and opposed in 1/4 of the Eu–Eu pairs at 4.54 Å and in 1/4 at 5.95 Å. The spins form (110) layers 4.5 Å apart, two up and two down. The pairs that Se bridges at over 140° are Eu–Se–Eu at 5.95 Å (144°), 1/4 opposed. The moments within atomic spheres, whose radii are about 0.4 of each atom's shortest bond and so grow with it, are Eu ±6.65; Se ±0.07 and 0.00 μB.", "This is the lowest state found from 12 collinear starts. On the structure relaxed from parallel spins, rougher runs with fewer k-points give the states these energies in meV per Eu, by the share of Eu–Eu pairs that are opposed: this order (none at 3.84 Å, 1/4 at 4.55 Å and 1/4 at 5.95 Å), −2.3; none at 3.84 Å, half at 4.55 Å and half at 5.95 Å, −0.2; parallel, 0; none at 3.84 Å, all at 4.55 Å and all at 5.95 Å, +1.7. With each relaxed and with the full k-points, this state lies 8.2 meV per Eu below parallel spins. The list leaves out further states, from +1.9 up.", "This order strains the crystal by up to 2.1% and shifts atoms by up to 0.03 Å, which is averaged out in the structure above. Before that averaging, Eu has 8 Se (2 at 3.09, 2 at 3.10 and 4 at 3.16 Å).", "Band gap (rVV10): none, as the valence and conduction bands overlap, by at least 0.30 eV. The density of states at the Fermi level, averaged over about 0.1 eV, is 0.72 per eV per atom. But rVV10 puts europium's filled 4f states too high, which often closes a gap. The electrons here nearly fill whole bands, so the real crystal may well be a semiconductor."], "on_the_method": {"caveats": ["The density of states at the Fermi level, averaged over about 0.1 eV, is 0.72 per eV per atom. But rVV10 puts europium's filled 4f states too high, which often closes a gap."]}}, "run_times": {"this_calculation": ["The learned potential PET-OMat, first guess at the structure, which DFT may not use (6 atoms): 10 s on 4 vCPUs (AMD EPYC).", "VASP, rVV10 single point, 18 runs (spin-polarised): from 34 s (6 atoms, 3×3×3 k-mesh, light settings) to 6.7 min (12 atoms, 108 k-points, light settings) on 16 vCPUs, summing to 37 min.", "VASP, rVV10 single point, 3 runs (24 atoms, spin-polarised): from 5.3 min (48 k-points, light settings) to 14 min (96 k-points) on 32 vCPUs (AMD EPYC), summing to 26 min.", "The learned potential PET-OMat, finite-difference Hessian to precondition DFT's relaxation, 3 runs: from 8 s to 12 s (both of those: 24 atoms) on 4 vCPUs, summing to 31 s.", "VASP, rVV10 relaxation (6 atoms, 5×5×5 k-mesh, spin-polarised, 5 steps): 6.2 min on 16 vCPUs (Intel Xeon).", "VASP, rVV10 relaxation, 2 runs (24 atoms, spin-polarised): 71 min (32 k-points, 10 steps) and 91 min (96 k-points, 7 steps) on 32 vCPUs.", "VASP, rVV10 single point with band energies (24 atoms, 96 k-points, bands at 74 k-points, spin-polarised): 59 min on 32 vCPUs (Intel Xeon).", "Together these used 143 vCPU-hours."]}}